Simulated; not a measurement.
{"formula": "ZrS3", "space_group": "P2_1/m", "property": "the optical frequencies, with the atoms that move in each", "method": {"name": "lattice dynamics at Γ, starting from the crystal as relaxed in revTPSS", "program": "VASP 6.6.1", "run_in": "revTPSS", "as_run": ["VASP calculated the vibrations at Γ from displacements in revTPSS, for the relaxed crystal."], "in_general": "The harmonic frequencies at the zone centre of the primitive cell are calculated in the ground state's own method and magnetic order, for a metal or an insulator. They leave out the longitudinal shift, anharmonicity and the rest of the zone, so they can't show that a crystal is stable. Against 15 or more crystals' measurements, r²SCAN's and HSE06's highest frequency was typically 2 or 3% off, more if soft. Our DFT code gives the force constants, or VASP the forces on displaced atoms, from which our own scripts take them. The scripts impose the crystal's symmetry and the acoustic sum rule, and find the modes."}, "notes": ["VASP calculated the vibrations at Γ from displacements in revTPSS, for the relaxed crystal."], "values": {"lowest_optical_vibration_at_Γ_in_cm⁻¹": 70, "highest_vibration_at_Γ_without_the_longitudinal_shift_in_cm⁻¹": 521}, "structure": {"cell": {"a": 5.176, "b": 3.627, "c": 10.428, "beta": 96.52}, "sites": [["Zr", "2e", 0.2195, 0.25, 0.3668], ["S", "2e", 0.0161, 0.25, 0.7847], ["S", "2e", 0.6135, 0.25, 0.7843], ["S", "2e", 0.7391, 0.25, 0.4521]], "relaxed_in": "revTPSS", "starting_structure": "a calculated one from the Materials Project"}, "notes_on_the_results": {"notes": ["Optical vibrations at Γ in cm⁻¹, each with the element that has the largest share of its kinetic energy: 70 (86% S), 87 (90% S), 90 (52% Zr), 108 (55% Zr), 133 (52% S), 141 (100% S), 145 (100% S), 214 (100% S), 221 (97% S), 235 (55% S), 237 (100% S), 238 (51% Zr), 273 (80% S), 273 (80% S), 274 (70% S), 299 (59% S), 313 (89% S), 314 (80% S), 348 (70% S), 519 (99% S), 521 (99% S). In a polar crystal these are the transverse frequencies.", "Each element's frequency in cm⁻¹, if one of its atoms moved in every primitive cell, all in step, with the other atoms held, as a root mean square over sites and directions: Zr 200 and S 267. That leaves out the forces between an atom and its own copies, the nearest 3.6 Å away, so an atom that moved alone could be far faster. The root mean square of all the frequencies at Γ, with the three acoustic ones as zero, is 252 cm⁻¹."]}, "run_times": {"this_calculation": ["VASP, revTPSS forces in one displaced cell for Γ phonons, 16 runs (8 atoms, 120 k-points): 70 s to 2.3 min each on 16 vCPUs, summing to 25 min."]}}